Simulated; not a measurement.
{"formula": "CaCu4ZnGa2", "space_group": "R-3m", "property": "electric field gradients and quadrupole couplings", "method": {"name": "r²SCAN", "program": "dft", "known_error": "In our tests on 74 crystals, 83 quadrupole couplings of various elements lay typically 10% from the measured ones, and within 25% four times in five, though small ones can be far off."}, "notes": ["The gradients are for atoms at rest. Vzz is the tensor's principal value of largest size. A coupling is the size of eQVzz/h, for the isotope's tabulated quadrupole moment Q (Stone, IAEA, INDC(NDS)-0833, 2021). A site's number counts its element's sites in the structure's order."], "caution": "Some of these results are doubtful; see the notes after them.", "values": {"sites": {"Ca": {"Vzz_1e21_V_per_m2": -0.62, "asymmetry": 0.0, "isotope": "43Ca", "quadrupole_coupling_size_MHz": 0.61, "highest_NQR_line_MHz": 0.131}, "Cu1": {"Vzz_1e21_V_per_m2": 0.47, "asymmetry": 0.0, "Vzz_axis": "along c (towards a neighbouring Ga)", "isotope": "63Cu", "quadrupole_coupling_size_MHz": 2.51, "highest_NQR_line_MHz": 1.25}, "Cu2": {"Vzz_1e21_V_per_m2": 1.71, "asymmetry": 0.0, "Vzz_axis": "along c (towards a neighbouring Zn)", "isotope": "63Cu", "quadrupole_coupling_size_MHz": 9.08, "highest_NQR_line_MHz": 4.54}, "Zn": {"Vzz_1e21_V_per_m2": -0.1, "asymmetry": 0.0, "isotope": "67Zn", "quadrupole_coupling_size_MHz": 0.309, "highest_NQR_line_MHz": 0.093}, "Ga": {"Vzz_1e21_V_per_m2": 5.09, "asymmetry": 0.0, "isotope": "69Ga", "quadrupole_coupling_size_MHz": 21.1, "highest_NQR_line_MHz": 10.5}}}, "structure": {"cell": {"a": 4.121, "c": 25.699}, "sites": [["Ca", "3a", 0, 0, 0], ["Cu", "6c", 0, 0, 0.1335], ["Cu", "6c", 0, 0, 0.4084], ["Zn", "3b", 0, 0, 0.5], ["Ga", "6c", 0, 0, 0.2429]], "relaxed_in": "r²SCAN", "starting_structure": "a calculated one from the Alexandria database"}, "ground_state": {"method": "r²SCAN", "program": "dft", "energy_above_hull_meV_per_atom": 112, "magnetic_order": "none"}, "notes_on_the_results": {"notes": ["At Cu1, a coarser mesh of k-points changes the gradient by 10%.", "By Löwdin's projections, Cu1's d orbitals hold 9.77 electrons, and dxy + dx²−y² − (dxz + dyz)/2 − dz² is −0.01, with z along the axis of Vzz; Cu2's d orbitals hold 9.75 electrons, and dxy + dx²−y² − (dxz + dyz)/2 − dz² is −0.04, with z along the axis of Vzz. These counts move charge from anions to cations, so they compare only between sites with like neighbours, and to about 0.03 electron. A positive imbalance makes Vzz more positive, but uneven p orbitals, which aren't counted, often outweigh it.", "At Ca, Zn and Ga, a coarser mesh of k-points may change the gradient by up to a quarter, or by 0.04 × 10²¹ V/m² where it is small."]}, "run_times": {"this_property": ["r²SCAN single point with electric field gradients, 2 runs (8 atoms): 10 s (1,728 k-points) and 26 s (3,200 k-points) on 16 vCPUs (Intel Xeon).", "r²SCAN single point (8 atoms, 722 k-points): 41 s on 4 vCPUs (Intel Xeon).", "Together these used 12 vCPU-minutes."]}}